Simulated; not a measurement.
{"material": "amorphous In₇₉Sn₁₃Ga₈ oxide", "nominal_atomic_percent": {"Ga": 3.12, "In": 30.8, "O": 61.01, "Sn": 5.07}, "how_its_cells_were_made": "The learned potential PET-MAD-S 1.6 cooled 6 melts of about 100 atoms (starting temperature 3400 to 3600 K) at 76 to 670 K/ps, with its pressure corrected to DFT's, to 45% of their starting temperature, and then to 300 K in a few ps. VASP, in r²SCAN+rVV10 without spin, then relaxed each glass's atoms and volume at 0 K. Springs kept the hot anions from pairing. So fast a quench leaves more disorder than a real glass has, and the composition may really crystallise or unmix.", "cell": "Number 3 of 6. One cell's values scatter about the glass's.", "atoms_in_the_cell": {"Ga": 3, "In": 31, "O": 61, "Sn": 5}, "structure": {"method": "A learned potential's quench, last relaxed in r²SCAN+rVV10 by our DFT code.", "cubic_cell_side_angstrom": 10.975, "positions_angstrom": {"Ga": [[0.09, 6.71, 2.32], [9.96, 6.9, 10.01], [2.04, 9.54, 2.93]], "In": [[1.23, 4.56, 9.0], [5.57, 8.58, 7.0], [8.64, 9.09, 8.63], [2.9, 1.92, 3.78], [1.11, 6.93, 6.76], [3.99, 2.83, 10.13], [5.5, 0.04, 8.77], [4.3, 7.88, 0.79], [0.0, 1.95, 5.41], [8.94, 4.19, 10.78], [3.04, 10.33, 6.13], [6.71, 3.0, 8.51], [8.06, 8.2, 1.18], [8.34, 0.83, 6.93], [8.67, 4.2, 3.66], [5.96, 1.77, 5.23], [10.94, 1.86, 1.67], [1.2, 4.5, 4.28], [2.1, 9.01, 9.09], [5.98, 8.84, 3.97], [3.35, 7.01, 3.74], [5.86, 5.36, 5.5], [8.72, 7.41, 4.76], [6.96, 6.32, 9.14], [8.35, 0.93, 10.85], [10.78, 9.66, 0.32], [8.42, 0.25, 3.2], [9.24, 4.35, 6.9], [0.33, 1.31, 8.65], [5.35, 10.86, 1.76], [2.61, 0.37, 0.43]], "O": [[5.42, 6.69, 4.01], [1.38, 7.81, 3.0], [1.09, 0.57, 6.73], [1.98, 2.48, 0.8], [8.63, 9.69, 10.64], [0.05, 5.32, 7.47], [5.4, 4.44, 9.3], [7.97, 4.51, 1.69], [3.12, 3.95, 3.39], [8.19, 8.9, 3.16], [10.7, 5.24, 10.33], [7.19, 8.4, 5.69], [6.57, 9.12, 8.72], [10.26, 3.92, 5.04], [7.25, 2.9, 10.69], [0.89, 5.01, 2.18], [4.29, 8.82, 5.39], [8.18, 6.55, 10.86], [7.96, 5.41, 5.42], [8.17, 4.52, 8.71], [2.33, 6.95, 8.65], [3.82, 8.9, 2.75], [9.64, 0.15, 1.46], [2.13, 6.14, 5.15], [10.01, 2.32, 7.38], [3.55, 0.56, 2.41], [3.89, 9.88, 8.03], [4.72, 2.04, 8.28], [1.54, 8.96, 7.03], [9.59, 0.24, 5.09], [6.07, 8.9, 1.43], [5.51, 6.45, 7.4], [5.12, 7.04, 10.05], [1.85, 3.03, 5.69], [9.67, 6.17, 3.4], [9.8, 10.46, 7.68], [0.88, 2.11, 3.49], [1.09, 10.87, 9.92], [1.56, 10.23, 4.57], [4.97, 3.59, 5.96], [8.82, 7.08, 8.4], [10.08, 2.25, 10.62], [10.24, 7.71, 1.01], [2.87, 4.73, 10.38], [2.06, 2.55, 8.72], [6.32, 0.01, 3.79], [7.01, 1.08, 1.52], [3.54, 6.22, 1.77], [3.84, 1.24, 5.56], [7.53, 2.74, 6.5], [7.48, 0.96, 8.95], [4.65, 3.38, 1.09], [10.95, 8.4, 9.53], [2.97, 9.22, 10.95], [6.34, 0.17, 6.63], [10.4, 8.04, 5.78], [6.54, 3.17, 3.67], [1.14, 10.54, 1.69], [9.18, 2.27, 2.93], [4.62, 0.71, 10.69], [2.97, 4.73, 7.62]], "Sn": [[3.35, 2.88, 6.96], [2.78, 4.39, 1.46], [0.02, 9.92, 6.01], [6.53, 3.1, 1.65], [4.02, 5.87, 8.86]]}}, "density": {"method": "The volume that VASP's r²SCAN+rVV10 gave after the learned potential's quench.", "known_error": "It was 4% from the measured density (root mean square) in 45 oxide glasses and dense films.", "g_per_cm3": 6.7}, "thermal_conductivity": {"method": "Calculated by the harmonic theory of Allen and Feldman, in r²SCAN+rVV10 without spin, by our plane-wave PAW DFT code. That relaxed the cell's atoms again at its volume, to 0.003 eV/Å, and found its force constants by perturbation theory, at 500 eV and Γ. They were interpolated to 4×4×4 wavevectors, with the long-ranged forces of the Born charges. A mode's diffusivity sums its couplings to the others by the heat flux, and we gave that sum's delta function a Gaussian's standard deviation of 1 meV, which is four spacings of the lower half of the modes. The modes have Bose–Einstein statistics, and the structure is frozen at every temperature. Anharmonicity, the long free paths of sound waves, any electrons' heat and a film's interfaces are left out.", "known_error": "It usually reads low, and it failed its check on films. For about 55 bulk oxide glasses at room temperature, it gave a median 0.8 of the measured value, and 0.65 to 1.1 for eight in ten. About a quarter of those were measured as diffusivities, which we multiplied by our own heat capacities. For 19 oxide and nitride films the median was 0.8 too, but that range was 0.5 to 1.6, and it predicted the changes between one laboratory's films no better than assuming none. In–Zn and In–Ga–Zn oxides read 0.45 to 0.75, and no oxide of Hf or Zr could be checked. Other temperatures are nearly unchecked, and the cold values can be much lower still, as Si₃N₄'s was at 100 K.", "at_300_k_w_per_m_k": 0.777, "along_x_y_and_z_at_300_k_w_per_m_k": [0.813, 0.78, 0.739], "by_temperature_w_per_m_k": {"100 K": 0.436, "150 K": 0.574, "200 K": 0.669, "250 K": 0.733, "300 K": 0.777, "400 K": 0.83, "500 K": 0.858, "600 K": 0.875}}, "dielectric_response": {"method": "Perturbation theory in r²SCAN+rVV10 by our DFT code, on a shifted 2×2×2 mesh, with the ions' part from the harmonic modes at Γ. One soft mode can dominate that part in a cell.", "known_error": "These weren't themselves checked against measurements. In 356 oxide cells both constants were a median 2% above those of a method in VASP, whose static constant erred by about 25% against measured oxides. That one was 1.6 to 1.8 times too high for five of nine films with much La or Zr, and only 0.4 to 0.6 of the four highest measured constants, those of Nb₂O₅, SrTa₂O₆, LaLuO₃ and a bismuth borate.", "electronic_dielectric_constant": 4.46, "static_dielectric_constant": 15.8, "mean_born_charges_e": {"Ga": 2.98, "In": 3.27, "O": -2.14, "Sn": 4.01}}, "notes_on_the_results": {"remarks": ["3 of the 6 melts showed Bragg peaks at first, and ended amorphous only when cooled again, faster."]}, "run_times": ["r²SCAN+rVV10 relaxation, perturbation theory with a field and Allen–Feldman sums in our DFT code (100 atoms): 622 s on 16 vCPUs (AMD EPYC)."]}